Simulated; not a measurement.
{"formula": "WICl3", "space_group": "C2/c", "property": "effective masses", "method": {"name": "r²SCAN+U+rVV10 without spin–orbit coupling or phonons, as the bare bands' conductivity masses, averaged over each edge's carriers at 300 K", "program": "The DFT code and BoltzTraP2 26.3.1"}, "notes": ["A carrier's mass is the harmonic mean over directions.", "The distance to the next band is the least at one k-point, among the states within 0.1 eV of the edge.", "Spin–orbit coupling on its heavy atoms can change the masses markedly.", "The moments are held in their order, which a real crystal may have lost at 300 K. Another order, even of nearly the same energy, can halve or double a heavy mass.", "Values are capped at 50 mₑ. A heavier mass is only rough, and the interpolation's noise can make it far too light.", "These masses can depend strongly on the U, and with the same U two codes differed by a quarter in one of our tests. Real carriers in such a crystal may hop as small polarons, which are left out.", "Coordinates of k are in the reciprocal axes of the conventional cell.", "The remaining notes are on the crystal's structure and ground state.", "The magnetic orders were compared without spin–orbit coupling, which is strong on W, and can change which is lowest.", "r²SCAN+U+rVV10 can choose the wrong magnetic order, or give one to a crystal that really has none.", "With a U, an order of the d orbitals can distort a crystal far more than it really does."], "caution": "Some of these results are doubtful; see the notes after them.", "structure": {"cell": {"a": 11.114, "b": 9.243, "c": 11.095, "beta": 93.76}, "sites": [["W", "8f", 0.1322, 0.245, 0.382], ["I", "4e", 0, 0.037, 0.25], ["I", "4e", 0, 0.4562, 0.25], ["Cl", "8f", 0.0143, 0.2523, 0.9784], ["Cl", "8f", 0.2291, 0.2503, 0.7654], ["Cl", "8f", 0.2481, 0.0645, 0.4987]], "relaxed_in": "r²SCAN+U+rVV10 (U = 3 eV on W)", "starting_structure": "a calculated one from the Alexandria database"}, "values": {"electron_mass_mₑ": 7.3, "electron_masses_by_direction_mₑ": {"along a": 4.5, "along b": 5.4, "normal to the ab plane": "over 50"}, "electron_density_of_states_mass_mₑ": 6.9, "effective_density_of_conduction_states_at_300_K_per_cm3": 4.6e+20, "conduction_bottom_at": "Γ", "distance_to_the_next_conduction_band_of_its_spin_eV": 0.02, "hole_mass_mₑ": 6.3, "hole_masses_by_direction_mₑ": {"along b": 4.8, "at 16° from a": 5.1, "at 16° from the normal to the ab plane": 13}, "hole_density_of_states_mass_mₑ": 4.6, "effective_density_of_valence_states_at_300_K_per_cm3": 2.5e+20, "valence_top_at": "zone-boundary point k = (1, 0, −0.5)", "distance_to_the_next_valence_band_of_its_spin_eV": 0.13}, "ground_state": {"method": "r²SCAN+U+rVV10", "program": "dft", "energy_above_hull_meV_per_atom": 117, "magnetic_order": "antiferromagnetic"}, "notes_on_the_results": {"notes": ["Electrons, whose edge lies at Γ: 4.50 mₑ along a, 5.44 along b and 220 normal to the ab plane, with a harmonic mean of 7.31. Their density-of-states mass, with all bands and valleys, is 6.93 mₑ. At the edge's own wavevector, the next band of its spin lies 0.09 eV higher. Among the states within 0.1 eV of the edge, that vertical distance falls to about 0.02 eV.", "HSE06 puts the conduction bottom at zone-boundary point k = (0, 0, 0.5), so the electrons' masses may differ from these.", "The remaining notes are on the crystal's structure and ground state.", "The crystal's relaxation began in space group Immm with 10 atoms in the primitive cell, and didn't keep that symmetry.", "A U works against bonds between atoms of Mo or W, and favours moments in their place. In this crystal, atoms of Mo or W have moments, and their polyhedra share edges or faces. Not all such neighbours really bond. But if these do, their moments, their couplings and the gap may be false, and a form with shorter bonds may be more stable.", "The gap in r²SCAN+U+rVV10 may be too narrow, but a U on Mo or W can also open a gap in a crystal that is really a metal."], "on_the_method": {"known_error": "We have no test on magnets or on bands as narrow as its electrons' and holes', whose masses depend strongly on the functional and the U, and whose real carriers often hop as small polarons."}}, "run_times": {"this_property": ["r²SCAN+U+rVV10 single point with band energies, 5 runs (20 atoms, 75 k-points, spin-polarised): from 69 s (bands at 20 k-points) to 6.0 min (bands at 320 k-points) on 16 vCPUs (Intel Xeon), summing to 14 min.", "BoltzTraP2, band interpolation and Boltzmann transport (20 atoms, 12 bands, 247 irreducible k-points): 5 s on 4 vCPUs (AMD EPYC).", "Together these used 3.9 vCPU-hours."]}}